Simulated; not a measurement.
{"formula": "Hf3PdCu2Al3", "space_group": "P-62m", "property": "Bader charges", "method": {"name": "r²SCAN, with Bader's analysis of the density", "program": "our DFT code", "known_error": "In our tests on over 100 crystals, our DFT code's and VASP's mean charges of an element differed by 0.01 e in the median, and by about 0.3 e at most, in perchlorates, where our DFT code's match a calculation with all the electrons."}, "notes": ["A Bader charge is not an oxidation state: in a salt it's usually smaller, and in an alloy it also counts how the atoms share the space.", "Our own script averages the atoms' charges, and gives any maximum of the density on a bond between two like atoms of a non-metal or metalloid to those atoms.", "Electrons between the atoms, as in an electride, count as an atom's unless the density has a maximum there.", "The values leave out spin–orbit coupling."], "structure": {"cell": {"a": 6.51, "c": 4.038}, "sites": [["Hf", "3f", 0.4247, 0, 0], ["Pd", "1a", 0, 0, 0], ["Cu", "2d", "1/3", "2/3", 0.5], ["Al", "3g", 0.7501, 0, 0.5]], "relaxed_in": "r²SCAN", "starting_structure": "a calculated one from the Open Quantum Materials Database"}, "values": {"mean_charges_e": {"Hf": 1.51, "Pd": -3.24, "Cu": -2.35, "Al": 1.14}, "mean_basin_volumes_Å3": {"Hf": 15.0, "Pd": 28.4, "Cu": 22.4, "Al": 10.1}}, "ground_state": {"method": "r²SCAN", "program": "our DFT code", "energy_above_hull_meV_per_atom": 0, "magnetic_order": "none"}, "run_times": {"this_property": ["Our DFT code, r²SCAN single point with Bader charges (9 atoms, 768 k-points): 44 s on 4 vCPUs (AMD EPYC)."]}}